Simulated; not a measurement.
{"formula": "Ba2NiWO6", "space_group": "Fm-3m", "property": "relaxed structure and ground state", "method": {"name": "RPBE", "program": "dft", "in_general": "The crystal is relaxed with density functional theory in a plane-wave PAW code, using RPBE, a GGA functional, with spin. DFT starts from a learned potential's guess (PET-MAD or PET-OMat) where that lies near the starting structure, and from the starting structure too where the guess goes far. A few collinear magnetic orders are tried wherever a moment survives, and the relaxation keeps the starting symmetry unless such an order lowers it. All this is at 0 K, for perfectly ordered crystals, without zero-point energy, spin–orbit coupling, a Hubbard U or long-range dispersion forces."}, "values": {"volume_Å3_per_atom": 13.89, "density_g_per_cm3": 7.33, "formation_energy_eV_per_atom": -2.124, "band_gap_eV": 1.59, "least_direct_gap_eV": 1.61, "magnetic_order": "antiferromagnetic", "net_spin_moment_μB_per_formula_unit": 0.0, "largest_atomic_spin_moment_μB": 1.58}, "structure": {"cell": {"a": 8.221}, "sites": [["Ba", "8c", 0.25, 0.25, 0.25], ["Ni", "4a", 0, 0, 0], ["W", "4b", 0.5, 0.5, 0.5], ["O", "24e", 0.2624, 0, 0]], "relaxed_in": "RPBE", "starting_structure": "a measured one from the Crystallography Open Database", "before_relaxation": {"space_group": "Fm-3m", "cell": {"a": 8.064}, "sites": [["Ba", "8c", 0.25, 0.25, 0.25], ["Ni", "4a", 0, 0, 0], ["W", "4b", 0.5, 0.5, 0.5], ["O", "24e", 0.253, 0, 0]]}}, "measured": ["Measured at an unlisted temperature: a = 8.064 Å (Nomura and Kawakubo, Journal of the Physical Society of Japan 17, 1771, 1962; COD 1541639). The relaxed volume is 6.0% larger. In the measured cell, the relaxed fractional coordinates put every atom within 0.08 Å of its measured place. One Ni atom's 6 nearest O in the measured crystal lie at a mean of 2.04 Å, and in the relaxed one the same atoms lie at a mean of 2.16 Å. Either the calculation or the measurement may be at fault, since published coordinates are often much less sure than the cell."], "notes_on_the_results": {"notes": ["Relaxed Ba₂NiWO₆: space group Fm-3m, 10 atoms in the primitive cell, 13.89 Å³ per atom, 7.33 g/cm³", "Neighbours: Ba has 12 O at 2.91 Å [BaO₁₂ cuboctahedron]. Ni has 6 O at 2.16 Å [NiO₆ octahedron]. W has 6 O at 1.95 Å [WO₆ octahedron]. O has 1 W at 1.95 Å, 1 Ni at 2.16 Å (W–O–Ni 180°) and 4 Ba at 2.91 Å. The shortest Ba–Ni distance is 3.56 Å and Ba–W 3.56 Å.", "Formation energy: −2.124 eV per atom, from bcc Ba (space group Im-3m), ferromagnetic fcc Ni (space group Fm-3m), bcc W (space group Im-3m) and O₂ molecules.", "Magnetism: antiferromagnetic, with no net moment. Spins are opposed in half of the Ni–Ni pairs at 5.81 Å and in all at 8.22 Å. The spins form alternating (111) layers, 4.7 Å apart. The moments within atomic spheres, whose radii are about 0.4 of each atom's shortest bond and so grow with it, are Ni ±1.58, O ±0.04 μB.", "This is the lowest state found from four collinear starts. On the structure relaxed from parallel spins, rougher runs with fewer k-points give the states these energies in meV per Ni, by the share of Ni–Ni pairs that are opposed: this order (half at 5.81 Å), −38; 2/3 at 5.81 Å, −0.8; parallel, 0; no moments, +903. With the full k-points, and relaxed only where that promised a gain, this state lies 38 meV per Ni below parallel spins. Relaxing this order promised next to no gain, so its structure is the one to which the parallel start relaxed. In the list, the state at +903 is a metal.", "Band gap (RPBE): 1.59 eV, indirect. The least direct gap is 1.61 eV. That is in the zone of the magnetic cell, which is twice as large as the crystal's primitive cell and folds its bands."]}, "run_times": {"this_calculation": ["RPBE single point, 7 runs: from 5 s (10 atoms, 4×4×4 k-mesh, light settings) to 32 s (20 atoms, 196 k-points, spin-polarised) on 4 vCPUs, summing to 89 s.", "RPBE relaxation (10 atoms, 4×4×4 k-mesh, spin-polarised, 5 steps): 14 s on 4 vCPUs (Intel Xeon).", "RPBE single point with band energies, 3 runs (20 atoms, 196 k-points, spin-polarised): from 10 s (bands at 43 k-points) to 13 s (bands at 41 k-points) on 16 vCPUs (AMD EPYC), summing to 35 s.", "Together these used 16 vCPU-minutes."]}}